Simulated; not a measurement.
{"formula": "Au2Al", "space_group": "Pnma", "property": "relaxed structure and formation energy", "method": {"name": "r²SCAN", "program": "our DFT code", "known_error": "On alloys and other crystals with few anions or none in our tests, it missed measured formation enthalpies by 0.05 eV per atom and volumes by 1.5% on average."}, "notes": ["A learned potential took the relaxation's first steps, and DFT finished it. No distortion of lower symmetry was looked for, except any that an order of spins or orbitals brings, so the crystal may be unstable against one.", "The values with spin–orbit coupling rest on a further run, with no atom moved. All the others leave it out. In our tests on six compounds, our DFT code and VASP differed by 0.01 eV per atom on average in the coupling's effect on the formation energy.", "The hull is built from a list of measured and predicted phases of these elements, in the same method. Most of those were relaxed by a learned potential and then loosely by DFT, which in a few left the potential's cell as it was.", "In our tests the cohesive energies of 22 transition metals missed by 0.4 eV per atom on average, and a compound carries its elements' errors in proportion.", "The states at the Fermi level are averaged over about 0.1 eV.", "A label such as Au1 counts that element's sites, in the structure's order.", "The formation energy is relative to fcc Au and fcc Al."], "structure": {"cell": {"a": 6.791, "b": 3.256, "c": 8.944}, "sites": [["Au", "4c", 0.085, 0.25, 0.1154], ["Au", "4c", 0.149, 0.25, 0.4235], ["Al", "4c", 0.1335, 0.25, 0.7225]], "relaxed_in": "r²SCAN", "before_relaxation": {"source": "a calculated one from the Materials Project", "space_group": "Pnma", "cell": {"a": 6.845, "b": 3.232, "c": 8.931}, "sites": [["Au", "4c", 0.0854, 0.25, 0.1155], ["Au", "4c", 0.1492, 0.25, 0.4233], ["Al", "4c", 0.1332, 0.25, 0.7228]]}}, "values": {"formation_energy_eV_per_atom": -0.319, "energy_above_hull_meV_per_atom": 0, "cohesive_energy_eV_per_atom": 3.8, "band_gap_eV": 0.0, "states_at_fermi_level_per_eV_per_atom": 0.2, "unenhanced_sommerfeld_coefficient_mJ_per_K2_per_mol_of_atoms": 0.46, "density_g_per_cm3": 14.14, "volume_Å3_per_atom": 16.48, "magnetic_order": "none", "formation_energy_with_spin_orbit_eV_per_atom": -0.339, "band_gap_with_spin_orbit_eV": 0.0, "states_at_fermi_level_with_spin_orbit_per_eV_per_atom": 0.2, "dimensions_of_bonding": 3, "is_polar": false, "nearest_neighbours_Å": {"Au–Al": 2.64}, "neighbours": {"Au1": "4 Al (2 at 2.64 and 2 at 2.69 Å) and 6 Au (1 at 2.79, 2 at 2.87 and 3 at 2.98 Å)", "Au2": "5 Al (1 at 2.68 and 4 at 2.84 Å) and 8 Au at 2.79 to 3.26 Å", "Al": "9 Au at 2.64 to 2.84 Å"}, "shortest_distances_of_other_pairs_Å": {"Al–Al": 3.26}, "lowest_mixture_of_other_formulas": [{"formula": "Au8Al3", "space_group": "R-3c", "share_of_atoms": 0.524, "formation_energy_eV_per_atom": -0.274, "structure_is_from": "the Materials Project"}, {"formula": "Au3Al2", "space_group": "Pnma", "share_of_atoms": 0.476, "formation_energy_eV_per_atom": -0.358, "structure_is_by_analogy": true}], "energy_above_that_mixture_meV_per_atom": -5}, "measured": ["Measured on Au2Al (phase not stated): band gap 0 eV (metallic, no gap).", "Measured on Au2Al (phase not stated): formation enthalpy -25 kcal/mol (298 K).", "Measured on AlAu2 (γ): formation enthalpy -104.7 kJ/mol.", "Measured on AlAu2 (γ): formation enthalpy -104.7 kJ/mol, or -0.3617 eV/atom."], "notes_on_the_results": {"notes": ["Another structure of this formula, one built by analogy in space group Cmc2_1, lies 1 meV per atom below the crystal, which counts as a tie, and its volume is about 2% larger.", "The relaxed crystal is itself among the listed phases, one from the Materials Project, and the Materials Project or the COD lists a sample in its space group.", "No lower state came from starting with parallel spins.", "Its electrons could fill whole bands, but these overlap the next by at least 1.96 eV."]}, "run_times": {"relaxation_and_ground_state": ["Our DFT code, r²SCAN single point, 5 runs (12 atoms): from 16 s (168 k-points, light settings) to 82 s (168 k-points, spin-polarised, light settings) on 4 vCPUs, summing to 4.0 min.", "Our DFT code, r²SCAN relaxation (12 atoms, 192 k-points, 7 steps): 39 s on 16 vCPUs (AMD EPYC).", "Our DFT code, r²SCAN single point with band energies (12 atoms, 216 k-points, bands at 222 k-points): 21 s on 16 vCPUs (AMD EPYC).", "Our DFT code, r²SCAN single point with density of states (12 atoms, 108 k-points, 864-point k-mesh for the density of states): 13 s on 16 vCPUs (Intel Xeon).", "Our DFT code, r²SCAN+SOC single point with density of states (12 atoms, 108 k-points, 864-point k-mesh for the density of states): 2.4 min on 16 vCPUs (AMD EPYC).", "Together these used 74 vCPU-minutes."]}}